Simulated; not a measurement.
{"formula": "BaSrMg2F8", "space_group": "I-4", "property": "lattice thermal conductivity", "of": {"temperature_K": 600}, "method": {"name": "the phonons' Boltzmann equation with three-phonon, four-phonon and isotope scattering, and wave-like tunnelling between branches, on forces from r²SCAN", "program": "The DFT code, phono3py 4.13 and FourPhonon 1.3, with our own scripts for the force constants", "known_error": "In our tests near 300 K, some in PBEsol, crystals that were too anharmonic for this method or had imaginary modes came out at 0.3 to 4 times the measured value."}, "notes": ["Ba and Sr are ordered here on sites with like surroundings, over which a real sample may mix them at random. The conductivity is the ordered model's. Scattering by disorder is left out, so the disordered alloy's may be several times lower, above all where it mixes unlike masses.", "An element's sites are numbered in the order in which the structure lists them.", "Wavevectors q are in the reciprocal axes of the conventional cell.", "The remaining notes are on the crystal's structure and ground state.", "The gap of a halide in r²SCAN is typically 25 to 35% too narrow, by our tests."], "caution": "Some of these results are doubtful; see the notes after them.", "structure": {"cell": {"a": 5.538, "c": 11.938}, "sites": [["Ba", "2a", 0, 0, 0], ["Sr", "2c", 0, 0.5, 0.25], ["Mg", "2b", 0, 0, 0.5], ["Mg", "2d", 0, 0.5, 0.75], ["F", "8g", 0.1442, 0.2478, 0.4137], ["F", "8g", 0.1668, 0.744, 0.8289]], "relaxed_in": "r²SCAN", "starting_structure": "a calculated one from the Alexandria database"}, "values": {"conductivity_W_per_m_K": null}, "ground_state": {"method": "r²SCAN", "program": "dft", "energy_above_hull_meV_per_atom": 88, "magnetic_order": "none"}, "notes_on_the_results": {"notes": ["The conductivity isn't settled, since in displacements as large as thermal motion's at 600 K the cubic forces are 31.8% of the harmonic ones, and we trust force constants of the lattice at rest only up to 30%. The fitted force constants give no imaginary phonon.", "Its phonons' widths are on average 15.9% of their frequencies, counting none as over 100%, where we trust this perturbation theory only up to 8%. The solution itself came to 1.06 W/(m K), as a mean over directions. That and the figures below may be far off, and count as no values. In our tests, crystals that were too anharmonic mostly came out at 0.4 to 0.9 times their measured conductivities, but CuI at 4 times. The force constants were fitted to the forces in 118 randomly displaced supercells, with Born charges found by perturbation theory with r²SCAN.", "By direction, the solution came to 1.08 W/(m K) in the plane of a and b, and 1.01 along c.", "The heat capacity is 2.61 MJ/(m³ K). In displacements as large as classical thermal motion's, the cubic forces are 32% of the harmonic ones. The strongest bonds set that figure, which says little of a loosely held atom. Over all the modes, most of which carry little heat, the phonons' widths are on average 15.9% of their frequencies. Four-phonon collisions make 23% of the scattering of those that carry the heat.", "Half of the heat is carried by phonons below 44 cm⁻¹, and nine tenths below 190, in a spectrum that reaches 598 and whose widest gap runs from 337 to 438. Half is carried by free paths of over 1.9 nm, in modes that hold 1.0% of the heat capacity. Half is carried by phonons that are faster than 2.2 km/s, and half by those that live longer than 0.80 ps. These medians follow whichever modes still carry the heat, so more scattering can raise them.", "By frequency, in steps of 50 cm⁻¹ from zero, the shares of the heat are 57, 19, 10, 6, 3 and 3%, with 4% above 300. By branch, counted from the lowest at each wavevector, the first 6 carry 26, 24, 17, 3, 3 and 3%, and the other 30 together 24%.", "These are the 8 modes with the largest shares of the heat on this mesh of 810 wavevectors, each with its number of equivalent wavevectors, its frequency, speed and lifetime, and their joint share: branch 3 at q = (1/9, 0, 0), ×4, 33 cm⁻¹, 5.1 km/s, 3.2 ps, 4.8%; branch 3 at q = (0, 0, 1/5), ×2, 25 cm⁻¹, 4.5 km/s, 8.4 ps, 3.9%; branch 1 at q = (1/9, 0, 0), ×4, 14 cm⁻¹, 4.0 km/s, 3.6 ps, 3.5%; branch 2 at q = (1/9, 0, 1/5), ×8, 23 cm⁻¹, 2.6 km/s, 5.3 ps, 3.4%; branch 1 at q = (1/9, 1/9, 0), ×4, 17 cm⁻¹, 4.1 km/s, 3.5 ps, 2.8%; branch 2 at q = (1/9, 0, 0), ×4, 16 cm⁻¹, 2.5 km/s, 7.4 ps, 2.6%; branch 3 at q = (1/9, 0, 1/5), ×8, 41 cm⁻¹, 4.6 km/s, 1.3 ps, 2.6%; branch 2 at q = (1/9, 1/9, 1/5), ×8, 28 cm⁻¹, 2.5 km/s, 3.8 ps, 2.1%. The modes nearest Γ also stand for the longer waves that the mesh misses, so their shares, and those of the lowest frequencies, depend on the mesh. The four-phonon rates are sampled at random, so the lifetime and share of a mode that is scattered mostly that way can be far off.", "It would be 12% higher without four-phonon scattering, the same with one isotope of each element, and the same by relaxation times, which treat every collision as resisting the flow. Tunnelling between modes gives 64% of it, or 0.68 W/(m K), which is left out of the shares of the heat above. Our own correction for the longest sound waves, which phono3py's mesh samples poorly, gives 5% of the conductivity. In grains of 100 nm, whose walls scatter every phonon, it is 1.03 W/(m K), or 97% as much. That includes 0.68 W/(m K) of tunnelling, which was calculated again with the walls' scattering added to the modes' widths. Of the heat in those grains, tunnelling aside, half is carried below 46 cm⁻¹ and nine tenths below 196, and the lowest three branches carry 64%. With tunnelling, the conductivity within such a grain is 1.06 W/(m K) along a, 1.06 along b and 0.99 along c. Tunnelling isn't calculated again for the mean values without four-phonon scattering and with one isotope of each element, but is held at 0.68 W/(m K).", "By the fitted force constants, the lowest optical mode at Γ is 67 cm⁻¹, with 80% of its kinetic energy on F (55% on F1 and 25% on F2) and 18% on Ba; and the lowest mode of the waves that double the cell, at q = (1/2, 0, 1/2), is 28 cm⁻¹, with 52% of its kinetic energy on F (35% on F1 and 18% on F2), 17% on Sr, 16% on Ba and 14% on Mg. Under 40 cm⁻¹ the fit can be off by tens of cm⁻¹, and can hide a weak instability. A mode can be low because its atoms are heavy, so these shares needn't show which atom is held most loosely.", "At 600 K its phonons are strongly damped. Heat then also shifts their frequencies, which is left out, and can change the value by a third or more.", "A separate calculation of its harmonic spectrum, by frozen waves, found no imaginary mode at its own wavevectors."]}, "run_times": {"this_property": ["Drawing of randomly displaced supercells: 2 s on 4 vCPUs (AMD EPYC).", "r²SCAN single point, 78 runs: from 7 s (36 atoms, 4 k-points) to 20 s (36 atoms, 12 k-points) on 4 vCPUs (AMD EPYC), summing to 20 min.", "r²SCAN single point, 44 runs: from 6 s (60 atoms, 6 k-points) to 18 s (60 atoms, 12 k-points) on 16 vCPUs (AMD EPYC), summing to 6.7 min.", "r²SCAN DFPT permittivity and Born charges with their ground state (12 atoms, 4×4×4 k-mesh, further k-points of its own for the field's response): 9 s on 16 vCPUs (AMD EPYC).", "phono3py and FourPhonon, phonon Boltzmann transport with three-phonon scattering and randomly sampled four-phonon processes, after a fit of force constants to given forces (12 atoms, 810 three-phonon q-points): 3.5 min on 16 vCPUs (AMD EPYC).", "Together these used 4.1 vCPU-hours."]}}